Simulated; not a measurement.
{"formula": "KNa2Ag3Cl6", "space_group": "C2/m", "property": "relaxed structure and formation energy", "method": {"name": "r²SCAN+rVV10", "program": "dft"}, "notes": ["The hull is built from a list of measured and predicted phases of these elements, in the same method. Most of those were relaxed by a learned potential and then loosely by DFT, which in a few left the potential's cell as it was.", "In our tests the cohesive energies of 22 transition metals missed by 0.4 eV per atom on average, and a compound carries its elements' errors in proportion.", "A label such as Ag1 counts that element's sites, in the structure's order.", "The formation energy is relative to bcc K, bcc Na, fcc Ag and Cl₂ molecules.", "Our list of phases has no other structure of this formula, so none was compared.", "r²SCAN+rVV10 puts Cu's and Ag's filled d levels too high, so such a compound's gap is typically 1 to 2 eV too narrow, and can close."], "structure": {"cell": {"a": 17.179, "b": 4.028, "c": 7.961, "beta": 101.62}, "sites": [["K", "2a", 0, 0, 0], ["Na", "4i", 0.3309, 0, 0.6605], ["Ag", "2c", 0, 0, 0.5], ["Ag", "4i", 0.3361, 0, 0.1686], ["Cl", "4i", 0.1665, 0, 0.5842], ["Cl", "4i", 0.1761, 0, 0.0902], ["Cl", "4i", 0.4984, 0, 0.2721]], "relaxed_in": "r²SCAN+rVV10", "before_relaxation": {"source": "a calculated one from the Alexandria database", "space_group": "C2/m", "cell": {"a": 16.475, "b": 4.24, "c": 9.156, "beta": 101.97}, "sites": [["K", "2a", 0, 0, 0], ["Na", "4i", 0.3299, 0, 0.6632], ["Ag", "2c", 0, 0, 0.5], ["Ag", "4i", 0.3369, 0, 0.2084], ["Cl", "4i", 0.1551, 0, 0.5402], ["Cl", "4i", 0.1859, 0, 0.1399], ["Cl", "4i", 0.4888, 0, 0.2467]]}}, "values": {"formation_energy_eV_per_atom": -1.404, "energy_above_hull_meV_per_atom": 30, "cohesive_energy_eV_per_atom": 3.12, "band_gap_eV": 2.91, "gap_is_direct": false, "least_direct_gap_eV": 3.03, "density_g_per_cm3": 3.82, "volume_Å3_per_atom": 22.48, "magnetic_order": "none", "dimensions_of_bonding": 3, "is_polar": false, "nearest_neighbours_Å": {"Ag–Cl": 2.69, "Na–Cl": 2.77, "K–Cl": 2.96}, "neighbours": {"K": "6 Cl at 2.96 Å [KCl₆ octahedron, angles 86 to 94°]", "Na": "6 Cl at 2.77 to 2.87 Å [NaCl₆ octahedron]", "Ag1": "6 Cl (4 at 2.71 and 2 at 2.80 Å) [AgCl₆ octahedron, angles 84 to 96°]", "Ag2": "6 Cl at 2.69 to 2.86 Å [AgCl₆ octahedron, angles 85 to 98°]", "Cl1": "3 Na (1 at 2.77 and 2 at 2.81 Å) and 3 Ag (1 at 2.80 and 2 at 2.82 Å)", "Cl2": "3 Ag (1 at 2.69 and 2 at 2.86 Å), 2 Na at 2.85 Å and 1 K at 2.96 Å", "Cl3": "3 Ag (2 at 2.71 and 1 at 2.74 Å), 1 Na at 2.87 Å and 2 K at 2.96 Å"}, "shortest_distances_of_other_pairs_Å": {"K–Ag": 3.91, "Na–Na": 3.93, "Na–Ag": 3.93, "Ag–Ag": 3.99}, "lowest_mixture_of_other_formulas": [{"formula": "AgCl", "space_group": "Fm-3m", "share_of_atoms": 0.5, "formation_energy_eV_per_atom": -0.673, "structure_is_from": "the Materials Project"}, {"formula": "NaCl", "space_group": "Fm-3m", "share_of_atoms": 0.333, "formation_energy_eV_per_atom": -2.147, "structure_is_from": "the Materials Project"}, {"formula": "KCl", "space_group": "Fm-3m", "share_of_atoms": 0.167, "formation_energy_eV_per_atom": -2.288, "structure_is_from": "the Materials Project"}], "energy_above_that_mixture_meV_per_atom": 30}, "notes_on_the_results": {"notes": ["DFT reaches this structure both by itself and after a learned potential has taken the relaxation's first steps. No distortion of lower symmetry was looked for, except any that an order of spins or orbitals brings, so the crystal may be unstable against one.", "Through its 6 Cl, Na shares edges with 4 Na and 6 Ag, and corners with 6 Ag. Through its 6 Cl, Ag1 shares edges with 4 Na and 6 Ag, and corners with 2 Na. Through its 6 Cl, Ag2 shares edges with 4 Na and 6 Ag, and corners with 5 Na. That count leaves out K.", "No moments survive from a start with parallel spins.", "The band gap is indirect, from the zone-boundary point k = (1, 0, −0.5) to Γ. The least direct gap lies at Γ. Here k is in the reciprocal axes of the conventional cell."], "on_the_method": {"known_error": "On compounds with a large volume per atom in our tests, it missed measured formation enthalpies by 0.06 eV per atom and volumes by 1.7% on average. Its competing phases and elements may have used any of our builds. Put on one zero, their energies agreed within 0.13 meV per atom in nine of ten, but about one magnetic run in fifty ended in another state."}}, "run_times": {"relaxation_and_ground_state": ["The learned potential PET-MAD, first guess at the structure, which DFT may not use (12 atoms): 13 s on 4 vCPUs (Intel Xeon).", "r²SCAN+rVV10 single point, 2 runs (12 atoms, 36 k-points, spin-polarised): 13 to 15 s each on 4 vCPUs (Intel Xeon).", "r²SCAN+rVV10 single point (12 atoms, 162 k-points): 8 s on 16 vCPUs (Intel Xeon).", "r²SCAN+rVV10 relaxation, 2 runs (12 atoms): 7 s (36 k-points, 5 steps) and 11 s (25 k-points, 7 steps) on 16 vCPUs (Intel Xeon).", "r²SCAN+rVV10 relaxation (12 atoms, 25 k-points, 2 steps): 17 s on 4 vCPUs (Intel Xeon).", "r²SCAN+rVV10 single point with band energies (12 atoms, 36 k-points, bands at 85 k-points): 11 s on 16 vCPUs (Intel Xeon).", "r²SCAN+rVV10 single point with band energies (12 atoms, 36 k-points, bands at 21 k-points): 14 s on 4 vCPUs (Intel Xeon).", "Together these used 15 vCPU-minutes."]}}